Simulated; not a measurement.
{"formula": "SrH2", "space_group": "Pnma", "property": "surface energy and band edges", "of": {"face": "(1 0 1)", "termination": "SrH, with H at 0.26 Å beneath it as cut"}, "method": {"name": "r²SCAN on a slab, with HSE06 for the band edges that are marked so", "program": "dft", "known_error": "In our tests on ten faces, ionisation energies were on average 0.4 eV off in HSE06 and 0.8 in r²SCAN, and up to 1.1 and 1.7 too low (MgO), and seven faces' affinities 0.3 and 0.4 eV off on average, and up to 0.9 and 1.2; the surface energy is untested."}, "notes": ["The band edges are the crystal's own, and leave out the face's states in the gap.", "The cut breaks 21.5 Sr–H (2.42 to 2.69 Å) bonds per nm², for the two new faces together.", "The slab is bare and stoichiometric. A learned potential (PET-OMat) chose its cut and starting positions, from which r²SCAN relaxed it, with its middle held. A reconstruction may have been missed.", "The remaining notes are on the crystal's structure and ground state.", "The gap in r²SCAN is typically 20 to 30% too narrow, by our tests."], "caution": "Some of these results are doubtful; see the notes after them.", "structure": {"cell": {"a": 6.347, "b": 3.842, "c": 7.301}, "sites": [["Sr", "4c", 0.2393, 0.25, 0.1119], ["H", "4c", 0.3551, 0.25, 0.4281], ["H", "4c", 0.473, 0.25, 0.8224]], "relaxed_in": "r²SCAN", "starting_structure": "a measured one, of the deuterated compound, from the Crystallography Open Database", "slab": {"atoms": 60, "thickness_A": 24.0, "surface_cell": {"a": 3.84, "b": 9.67, "gamma": 90.0}}}, "values": {"surface_energy_J_per_m2": 0.68, "ionisation_energy_eV": 4.33, "electron_affinity_eV": 0.68, "ionisation_energy_hse06_eV": 4.71, "electron_affinity_hse06_eV": 0.55, "gap_at_face_eV": 3.45, "empty_surface_states_below_conduction_bottom_eV": 0.2, "tensile_surface_stress_averaged_over_directions_N_per_m": -0.2, "outer_atoms_move_out_from_slab_middle_A": {"H": 0.18, "Sr": -0.25}}, "ground_state": {"method": "r²SCAN", "program": "dft", "energy_above_hull_meV_per_atom": 0, "magnetic_order": "none"}, "notes_on_the_results": {"notes": ["The lowest of the face's empty states lies only 0.87 eV under the vacuum level, and so may reach well outside the face."]}, "run_times": {"this_property": ["The learned potential PET-OMat, first guess at the structure, which DFT may not use (12 atoms): 8 s on 4 vCPUs (Intel Xeon).", "The learned potential PET-OMat, screening and relaxations of candidate slabs, 3 runs (at most 128 atoms): from 40 s (1 face) to 3.4 min (13 faces) on 16 vCPUs, summing to 4.9 min.", "r²SCAN relaxation in a fixed cell, 6 runs (cell with vacuum): from 7 s (24 atoms, 15 k-points, 3 steps) to 28 s (60 atoms, 10 k-points, 5 steps) on 16 vCPUs (AMD EPYC), summing to 83 s.", "r²SCAN single point, 9 runs: from 7 s (12 atoms, 72 k-points) to 39 s (36 atoms, 24 k-points, cell with vacuum) on 4 vCPUs (AMD EPYC), summing to 2.5 min.", "r²SCAN single point, 3 runs (18 k-points, cell with vacuum): from 8 s (36 atoms) to 13 s (60 atoms) on 16 vCPUs (AMD EPYC), summing to 31 s.", "r²SCAN single point with band energies, 3 runs (cell with vacuum): from 17 s (36 atoms, 18 k-points, bands at 26 k-points) to 33 s (60 atoms, 18 k-points, bands at 21 k-points) on 16 vCPUs (AMD EPYC), summing to 75 s.", "r²SCAN single point with band energies, 2 runs (12 atoms, bands at 1 k-point): 6 s (45 k-points) and 6 s (54 k-points) on 4 vCPUs (AMD EPYC).", "HSE06 single point with band energies (12 atoms, 45 k-points, bands at 4 k-points): 8 s on 16 vCPUs (AMD EPYC).", "HSE06 single point, 3 runs (8 k-points, cell with vacuum): from 14 s (24 atoms) to 35 s (36 atoms) on 16 vCPUs (AMD EPYC), summing to 66 s.", "Together these used 2.7 vCPU-hours.", "These runs were for 3 cuts of its faces together."]}}